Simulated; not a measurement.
{"formula": "PbPdF4", "space_group": "I4/mcm", "property": "large polarons", "method": {"name": "r²SCAN, by Fröhlich's model and Feynman's solution of it, from the band masses, the Born charges and the vibrations at Γ", "program": "dft", "known_error": "In our tests on six simple semiconductors and halides, the electrons' coupling lay within 20% of the value that follows from measurements in five (listed by Devreese, arXiv:cond-mat/0004497) and was half of it in CuCl (whose measured phonon we took from memory), and holes, edges of d or f bands and compounds of Pb, Bi or Po weren't tested."}, "notes": ["Spin–orbit coupling is left out. Where an edge is made of the levels of Pb, other than s levels, it can change that carrier's mass severalfold, and the other values change with the mass.", "Masses are in electron masses, at the polar phonons' energy from each band edge, and α is the Fröhlich coupling. The model leaves out short-range forces, which can trap a carrier whatever its α.", "Here k is in the reciprocal vectors of the cell that is given.", "The remaining notes are on the crystal's structure and ground state.", "Without spin–orbit coupling, the gap in r²SCAN of a compound of Pb, Bi or Po can be far wider than the real one, as it is in PbTe and Bi₂Te₃.", "With spin–orbit coupling a gap in r²SCAN is usually too narrow, so it needn't be nearer the real one than the gap without."], "caution": "Some of these results are doubtful; see the notes after them.", "structure": {"cell": {"a": 5.897, "c": 10.783}, "sites": [["Pb", "4a", 0, 0, 0.25], ["Pd", "4d", 0, 0.5, 0], ["F", "16l", 0.1686, 0.6686, 0.1301]], "relaxed_in": "r²SCAN", "starting_structure": "a calculated one from the Materials Project"}, "values": {"electron_frohlich_coupling": 5.26, "electron_polaron_binding_meV": 175, "electron_polaron_mass_m_e": 6.6, "hole_frohlich_coupling": 5.71, "hole_polaron_binding_meV": null, "hole_polaron_mass_m_e": null, "mean_longitudinal_polar_phonon_meV": 31}, "ground_state": {"method": "r²SCAN", "program": "dft", "energy_above_hull_meV_per_atom": 0, "magnetic_order": "none"}, "notes_on_the_results": {"notes": ["ε∞ is 3.46 and ε₀ is 12.7, and 1/ε∞ − 1/ε₀, as a mean over directions, is 0.208. The longitudinal polar modes that screen most lie between 15 and 66 meV. One mean stands for them only roughly.", "Electrons, at Γ: the conductivity mass is 1.3, and α uses ⟨√m⟩² = 1.3, over 2 bands. Summed over the polar modes, α is 5.26, and with a mean phonon of 31 meV the length √(ħ/2mω) is 9.8 Å. The polaron is bound by 175 meV, and its mass is 6.6. The bands' mixing, which is left out, would make the polaron heavier.", "Holes, at the zone-boundary point k = (0, 0, 1): the conductivity mass is 1.9, and α uses ⟨√m⟩² = 1.6. Summed over the polar modes, α is 5.71, and with a mean phonon of 31 meV the length √(ħ/2mω) is 8.9 Å. The polaron is bound by 195 meV, and its mass is 11. The polaron's binding and mass count as no value, since so strongly coupled a carrier may well trap itself and hop, which a large polaron's model doesn't describe. Another valley at the zone-boundary point k = (0.5, 0.5, 0), 0.06 eV further from the gap, is left out.", "With so narrow a calculated gap, ε∞ and a light band's mass can be far off, and the polarons' values with them."]}, "run_times": {"this_property": ["r²SCAN DFPT Γ-point phonons, permittivity and Born charges with their ground state (12 atoms, 75 k-points, further k-points of its own for the field's response): 38 s on 16 vCPUs (Intel Xeon).", "r²SCAN single point with band energies, 5 runs (12 atoms, 75 k-points): from 5 s to 9 s (both of those: bands at 5 k-points) on 4 vCPUs (Intel Xeon), summing to 37 s.", "Together these used 13 vCPU-minutes."]}}